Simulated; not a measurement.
{"material": "amorphous Ge₃₄Te₄₂Se₂₄", "nominal_atomic_percent": {"Ge": 34.0, "Se": 24.0, "Te": 42.0}, "how_its_cells_were_made": "A learned potential (a NEP) cooled 6 melts of about 100 atoms (starting temperature 1200 K) at 0.7 K/ps, under 0.3 GPa, and another, PET-MAD, annealed them. VASP, in r²SCAN+rVV10 without spin, then relaxed each glass's atoms and volume at 0 K. The melts were cooled under a load, which was chosen to bring six trial glasses near their measured densities. So fast a quench leaves more disorder than a real glass has, and the composition may really crystallise or unmix.", "cell": "Number 6 of 6. One cell's values scatter about the glass's.", "atoms_in_the_cell": {"Ge": 34, "Se": 24, "Te": 42}, "structure": {"method": "A learned potential's quench, last relaxed in r²SCAN+rVV10 by our DFT code.", "cubic_cell_side_angstrom": 14.794, "positions_angstrom": {"Ge": [[3.15, 8.27, 5.79], [9.23, 7.47, 6.1], [14.74, 6.97, 7.91], [12.02, 3.81, 10.11], [11.06, 9.18, 8.84], [5.61, 9.03, 12.98], [0.94, 2.94, 3.47], [7.17, 14.15, 5.28], [14.79, 13.38, 1.63], [12.68, 0.88, 4.14], [9.91, 9.1, 3.4], [1.96, 10.72, 3.13], [14.61, 4.13, 10.46], [9.4, 9.46, 12.57], [9.06, 11.82, 6.16], [11.8, 1.08, 7.98], [5.13, 1.96, 6.35], [3.3, 11.24, 11.41], [7.58, 2.52, 13.82], [6.98, 11.63, 0.2], [13.17, 10.36, 2.17], [1.14, 14.55, 10.32], [6.34, 2.03, 2.46], [13.63, 3.83, 6.26], [8.79, 14.31, 8.95], [6.1, 3.3, 10.57], [0.02, 11.02, 9.42], [12.17, 4.86, 13.0], [13.22, 1.43, 0.15], [11.05, 7.54, 0.52], [5.25, 14.5, 9.64], [6.92, 14.61, 1.17], [5.94, 5.43, 6.87], [10.05, 1.99, 1.56]], "Se": [[8.95, 8.09, 1.48], [5.71, 9.68, 0.49], [5.62, 13.44, 14.28], [7.67, 12.57, 2.28], [10.83, 5.19, 0.12], [7.76, 3.68, 1.08], [13.82, 11.42, 0.22], [14.52, 10.99, 4.02], [0.78, 8.5, 6.31], [11.18, 7.53, 4.7], [11.25, 5.88, 11.02], [11.53, 8.74, 13.34], [8.9, 11.57, 13.54], [4.38, 4.14, 5.63], [7.16, 4.63, 8.7], [12.74, 5.77, 7.37], [0.41, 0.17, 14.55], [10.34, 10.6, 10.62], [7.27, 14.75, 10.85], [0.96, 4.39, 5.38], [14.03, 1.97, 7.76], [5.66, 10.9, 11.5], [9.45, 7.43, 8.48], [11.0, 11.13, 2.88]], "Te": [[4.85, 7.68, 7.69], [3.26, 7.94, 12.67], [3.88, 1.77, 8.68], [2.67, 12.75, 1.77], [11.86, 3.36, 4.42], [2.46, 10.17, 9.21], [3.51, 10.77, 5.19], [0.47, 0.52, 4.25], [7.92, 11.61, 8.67], [3.75, 6.96, 3.62], [4.59, 0.14, 4.58], [14.22, 12.57, 7.42], [5.04, 1.89, 13.62], [7.86, 9.54, 5.06], [14.63, 5.69, 12.72], [11.33, 14.32, 10.01], [4.69, 4.61, 13.96], [8.4, 3.89, 11.87], [1.65, 5.46, 9.09], [1.18, 2.14, 11.53], [10.3, 3.2, 8.22], [7.52, 1.35, 7.15], [1.68, 4.17, 0.11], [11.47, 10.71, 6.87], [11.29, 14.39, 5.9], [14.54, 12.61, 11.5], [3.18, 2.89, 2.22], [13.21, 7.75, 1.96], [13.54, 8.58, 9.8], [7.66, 7.55, 12.32], [1.75, 14.0, 7.81], [8.59, 1.36, 3.79], [14.03, 3.74, 1.64], [3.42, 13.9, 11.58], [7.87, 5.52, 5.13], [4.47, 5.36, 11.32], [1.92, 8.26, 2.07], [2.07, 10.34, 13.48], [11.97, 2.32, 12.34], [11.85, 14.55, 1.95], [9.06, 0.4, 14.38], [5.39, 12.58, 7.88]]}}, "density": {"method": "The volume that VASP's r²SCAN+rVV10 gave after the learned potential's quench.", "known_error": "It was about 4% under the measured density in 32 chalcogenide glasses and films.", "g_per_cm3": 4.99}, "thermal_conductivity": {"method": "Calculated by the harmonic theory of Allen and Feldman, in r²SCAN+rVV10 without spin, by our plane-wave PAW DFT code. That relaxed the cell's atoms again at its volume, to 0.003 eV/Å, and found its force constants by perturbation theory, at 300 eV and Γ. They were interpolated to 4×4×4 wavevectors. The long-ranged forces of the Born charges are left out in this cell, where the filled and empty levels at that k-point, which may be a defect's, lie within 0.5 eV, and the levels there are smeared by 0.05 eV. A mode's diffusivity sums its couplings to the others by the heat flux, and we gave that sum's delta function a Gaussian's standard deviation of 0.33 meV, which is four spacings of the lower half of the modes. The modes have Bose–Einstein statistics, and the structure is frozen at every temperature. Anharmonicity, the long free paths of sound waves, any electrons' heat and a film's interfaces are left out.", "known_error": "It usually reads low, and it failed its check on changes. For about 35 chalcogenide glasses and films at room temperature, it gave a median of about 0.75 of the measured value, and 0.6 to 1.15 for eight in ten. Most bulk selenides read about 0.7, as did Ge₂Sb₂Te₅, the best-measured film, while one laboratory's films and two Te-rich glasses mostly read high. It followed the changes among bulk Ge–Ga–Se glasses, but among like tellurides it did worse than assuming none. Other temperatures are unchecked, and many such glasses soften or crystallise below 600 K.", "at_300_k_w_per_m_k": 0.127, "along_x_y_and_z_at_300_k_w_per_m_k": [0.129, 0.117, 0.135], "by_temperature_w_per_m_k": {"100 K": 0.118, "150 K": 0.123, "200 K": 0.125, "250 K": 0.126, "300 K": 0.127, "400 K": 0.128, "500 K": 0.128, "600 K": 0.128}}, "run_times": ["r²SCAN+rVV10 relaxation, perturbation theory and Allen–Feldman sums in our DFT code (100 atoms): 1,120 s on 16 vCPUs (AMD EPYC)."]}